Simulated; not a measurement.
{"formula": "Cu2B2SeS3", "space_group": "C2", "property": "point defect", "of": {"defect": "Se on B's site"}, "method": {"name": "r²SCAN supercell at one k-point, searched from several starting structures in PBEsol, corrected for its size, and set against HSE06's band edges", "program": "VASP 6.6.1, with our DFT code for the band edges and the permittivity, and pydefect 0.10.1 for the correction", "known_error": "This sort of defect wasn't checked systematically, but donors' levels deeper than 0.1 eV were 0.4 eV from measured ones on average, and anion vacancies' 0.6 eV; formation energies were 0.5 eV off for Schottky and Frenkel pairs, nearly all in halides, and a like calculation of neutral oxygen vacancies was 0.8 eV off."}, "notes": ["Charges from +3 to −3 were calculated, in a supercell of 64 atoms whose images lie 10.2 Å apart. There, at one mean-value k-point, away from Γ, VASP relaxed 23 defect structures with PBEsol, and then, with r²SCAN, the best at each charge that the defect held. A relaxation stops, often at its first step in the second functional, once it is predicted to gain under 4 meV more in the first or 8 meV in the second, and that gain is counted. One that runs out of steps may have up to 50 meV left. The size correction (after Kumagai and Oba) uses a static permittivity of 9.2 to 9.5 by axis.", "Each charge's spin was chosen at a k-point that splits degenerate levels, and in PBEsol unless another came close there, so a higher one may be the true one. Only the nearest neighbours are listed, so longer bonds may be left out. HSE06 often makes so wide a gap too narrow, by a few tenths of an eV or, in the widest, by over 2 eV, so levels may lie further from one edge or both than is given, and one just inside the true gap may be missed. The edges' error also passes into the formation energies of charged states, and of those with a shallow or localised carrier.", "The remaining notes are on the crystal's structure and ground state.", "r²SCAN puts Cu's and Ag's filled d levels too high, so such a compound's gap is typically 0.6 to 1.1 eV too narrow, and can close."], "caution": "Some of these results are doubtful; see the notes after them.", "values": {"host_band_gap_eV": 2.57, "stable_charges": null, "transition_levels": [{"charges": "+1/0", "above_valence_band_eV": null, "below_conduction_band_eV": null}, {"charges": "0/-1", "above_valence_band_eV": null, "below_conduction_band_eV": null}, {"charges": "-1/-2", "above_valence_band_eV": null, "below_conduction_band_eV": null}, {"charges": "-2/-3", "above_valence_band_eV": 2.33, "below_conduction_band_eV": 0.24}], "formation_energy_with_fermi_level_at_valence_band_top_eV": {"+1": null, "0": null, "-1": null, "-2": 6.75, "-3": 9.07}, "formation_energy_with_fermi_level_in_mid_gap_eV": null, "growth_for_these_energies": {"favours_the_defect": "most", "chemical_potentials_from_elements_at_0_K_eV": {"Se": -0.17, "B": -0.38}, "in_equilibrium_with": ["the phases into which the crystal would decompose, in its place", "solid BS from our own calculations", "solid CuBS₂ from the Materials Project", "solid Cu₃BSe₄ from Alexandria", "solid B₂S₃ from our own calculations"]}, "opposite_growth": {"chemical_potentials_from_elements_at_0_K_eV": {"Se": -0.25, "B": -0.3}, "in_equilibrium_with": ["the phases into which the crystal would decompose, in its place", "solid BS from our own calculations", "solid CuBS₂ from the Materials Project", "solid Cu₃BSe₄ from Alexandria", "solid CuB₄S₂ from our own calculations"], "adds_to_formation_energy_eV": 0.15}, "unpaired_electrons": {"+1": 0, "0": 1, "-1": null, "-2": 1, "-3": 0}}, "structure": {"cell": {"a": 10.436, "b": 5.014, "c": 5.116, "beta": 118.37}, "sites": [["Cu", "4c", 0.1335, 0, 0.8728], ["B", "4c", 0.1283, 0.5226, 0.3879], ["Se", "2a", 0, 0.3104, 0], ["S", "2b", 0, 0.7168, 0.5], ["S", "4c", 0.2499, 0.7674, 0.3059]], "relaxed_in": "r²SCAN", "starting_structure": "a calculated one from the Open Quantum Materials Database"}, "ground_state": {"method": "r²SCAN", "program": "our DFT code", "energy_above_hull_meV_per_atom": 21, "magnetic_order": "none"}, "notes_on_the_results": {"notes": ["Aligned by the mean electrostatic potential, HSE06's valence-band top lies 0.67 eV below r²SCAN's, and its conduction-band bottom 0.08 eV above r²SCAN's, whose gap is 1.82 eV with the supercell's settings. Unless it is said below, a deep level stays put while those edges move, so its depth changes by that edge's shift.", "At a charge of +1, it has 3 S at 2.28 to 2.41 Å and 1 Se at 2.78 Å, where B had 3 S at 1.95 Å and 1 Se at 2.08 Å, and lies 0.7 Å off the site. At a charge of 0, with one unpaired electron and 49% of the atoms' spin on two Se and one Cu, it has 3 S at 2.32 to 2.41 Å, 2 Cu at 2.80 Å and 1 Se at 2.90 Å, where B had 3 S at 1.95 Å and 1 Se at 2.08 Å, and lies 0.8 Å off the site. At a charge of −1, it has 3 S at 2.23 to 2.62 Å and 1 Cu at 2.56 Å, where B had 3 S at 1.95 Å and 1 Se at 2.08 Å (of which 1 Se is now 3.00 Å away), and lies 1.0 Å off the site, and one S atom has moved 0.9 Å away from the defect's site. At a charge of −2, with one unpaired electron and 51% of the atoms' spin on one Se and one Cu, it has 1 S at 2.23 Å, 2 Cu at 2.41 to 2.50 Å and 1 Se at 2.55 Å, where B had 3 S at 1.95 Å and 1 Se at 2.08 Å (of which 2 S are now 2.87 to 2.99 Å away), and lies 1.2 Å off the site, and one S atom has moved 1.2 Å away from the defect's site. At a charge of −3, it has 1 S at 2.20 Å, 2 Cu at 2.37 to 2.47 Å and 1 Se at 2.63 Å, where B had 3 S at 1.95 Å and 1 Se at 2.08 Å (of which 2 S are now 3.05 to 3.14 Å away), and lies 1.5 Å off the site, and one S atom has moved 1.4 Å away from the defect's site.", "These energies put the crystal 21 meV per atom above its competing phases of other formulas, which is within the functional's error, so it is taken as level with them, which narrows the chemical potentials' range or fixes them.", "The following capture's numbers are only for information, and aren't settled, since the energy of one of its two charges isn't. At a charge of −1 the defect can capture a hole from the valence-band top, which frees 1.35 eV. The energy that the atoms then give to phonons is uncertain, since before they move the captured carrier may lie partly in a band, so it isn't given, and nor is what follows from it. Any error in HSE06's gap passes into these energies.", "The spin isn't settled, since with two unpaired electrons the charge of −1 lies only about 0.10 eV higher than with none. That near the conduction-band bottom, and at so high a charge, (−2/−3) may not lie in the gap at all, given the error of the correction for the cell's size.", "This method gives each carrier all of its band edge's move from r²SCAN to HSE06, or none of it, though a carrier may really take a part. Carriers that several atoms near the defect share are given none, which may leave the calculated state too low at a charge of +1, 0, −1 and −2. So the energy at a charge of +1, 0 or −1 turns on that, and isn't settled. That leaves the list of stable charges, the formation energy in mid-gap and the levels (+1/0), (0/−1) and (−1/−2) unsettled.", "These numbers aren't settled, and are only for information. The charges that came out stable are +1, 0, −1, −2 and −3. With the Fermi level at the valence-band top, the formation energy came out at 2.90 eV at a charge of +1, 3.68 eV at 0 and 5.03 eV at −1. Counted from the valence-band top, the runs put the level (+1/0) at 0.78 eV, the level (0/−1) at 1.35 eV and the level (−1/−2) at 1.72 eV. In mid-gap the formation energy came out at 3.68 eV.", "The supercell's shape and volume were held, and the strain around this Se reaches its images, so the formation energies may be too high or too low."]}, "run_times": {"this_property": ["Our DFT code, r²SCAN single point (8 atoms, 75 k-points): 9 s on 4 vCPUs (AMD EPYC).", "Our DFT code, HSE06 single point with band energies (8 atoms, 75 k-points, bands at 3 k-points): 45 s on 16 vCPUs (AMD EPYC).", "Our DFT code, r²SCAN single point with band energies (8 atoms, 180 k-points, bands at 4 k-points): 15 s on 4 vCPUs (AMD EPYC).", "Our DFT code, r²SCAN DFPT Γ-point phonons, permittivity and Born charges with their ground state (8 atoms, 128 k-points, further k-points of its own for the field's response): 28 s on 16 vCPUs (AMD EPYC).", "pydefect, finite-size charge corrections, 26 runs: 2 to 3 s each on 4 vCPUs, summing to 68 s.", "Its runs, timed or not, include those on the perfect crystal, and any on an element, but not those behind its hull of competing phases."]}}